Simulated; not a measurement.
{"formula": "NaLi3Si6", "space_group": "Pnma", "property": "Seebeck coefficient against doping and temperature", "of": {"carriers": "electrons"}, "method": {"name": "Boltzmann equation at a constant relaxation time, on HSE06's bands with spin–orbit coupling, as our own script fitted them to its levels and r²SCAN's", "program": "The DFT code and BoltzTraP2 26.3.1", "known_error": "In our tests on 16 doped crystals with gaps under 1 eV in r²SCAN, it missed 66 measured coefficients by 20 μV/K in the median, and nine in ten by under 70. Our checks add no k-points between the lines that a note describes, so a value can occasionally be off by several times what they show, above all where many bands cross near an edge, as in a supercell."}, "notes": ["The undoped values hang on the gap, and the coefficient above all on the assumption that electrons and holes have the same relaxation time. At 300 K they hold only for a perfect crystal, since a real one's defects can outnumber so few carriers.", "Each mass is that of one parabolic band with as many electrons and the same conductivity or Seebeck coefficient. Those are of the electrons alone, and count the undoped crystal's own among them.", "The values without an axis are for grains of all orientations side by side.", "While one sign of carrier conducts, the coefficient depends on how the relaxation time changes with energy, and not on its length. The second set of values has scattering in proportion to the density of states, which in doped crystals missed measurements by more, nearly always falling short, and sometimes had the wrong sign.", "The highest power factor is sought among the dopings of 10¹⁷ to 10²¹ per cm³ that give the coefficient the carriers' own sign, and leave the Fermi level within 0.5 eV of the gap.", "Doping only moves the Fermi level in the static crystal's bands, which is crude at 10²¹ per cm³. Phonon drag and polarons are left out, and whether the crystal can be so doped or so heated isn't calculated."], "caution": "Some of these results are doubtful; see the notes after them.", "values": {"net_doping_per_cm3": [1e+18, 1e+19, 1e+20, 1e+21], "seebeck_coefficient_microvolt_per_K": {"300 K": [-588, -390, -197, -41], "600 K": [-201, -447, -265, -84], "900 K": [8, -190, -299, -123]}, "seebeck_coefficient_with_scattering_by_density_of_states_microvolt_per_K": {"300 K": [-552, -354, -160, -36], "600 K": [249, -350, -230, -75], "900 K": [245, 146, -239, -101]}, "seebeck_coefficient_by_axis_microvolt_per_K": {"a": {"300 K": [null, null, null, -36], "600 K": [null, -414, -260, -65], "900 K": [210, 51, -269, null]}, "b": {"300 K": [-584, -387, -197, -51], "600 K": [-470, -467, -277, -103], "900 K": [-265, -381, -323, -145]}, "c": {"300 K": [-589, -391, -195, -26], "600 K": [-168, -432, -250, -57], "900 K": [62, -133, -271, -85]}}, "conductivity_over_relaxation_time_1e18_per_ohm_m_s": {"300 K": [0.034, 0.34, 3.5, 31], "600 K": [0.081, 0.34, 3.4, 29], "900 K": [0.6, 0.64, 3.2, 28]}, "conductivity_over_relaxation_time_by_axis_1e18_per_ohm_m_s": {"a": {"300 K": [null, null, null, 16], "600 K": [0.071, 0.18, 1.7, 14], "900 K": [0.62, 0.51, 1.6, null]}, "b": {"300 K": [0.05, 0.5, 5.1, 51], "600 K": [0.092, 0.52, 5.2, 50], "900 K": [0.58, 0.82, 5.2, 51]}, "c": {"300 K": [0.034, 0.34, 3.6, 27], "600 K": [0.081, 0.33, 3.2, 23], "900 K": [0.59, 0.6, 2.8, 20]}}, "undoped_seebeck_coefficient_microvolt_per_K": {"300 K": 168, "600 K": 55, "900 K": 32}, "undoped_seebeck_coefficient_with_scattering_by_density_of_states_microvolt_per_K": {"300 K": 690, "600 K": 362, "900 K": 251}, "undoped_seebeck_coefficient_by_axis_microvolt_per_K": {"a": {"300 K": 601, "600 K": 302, "900 K": 222}, "b": {"300 K": -509, "600 K": -308, "900 K": -244}, "c": {"300 K": 156, "600 K": 87, "900 K": 84}}, "undoped_conductivity_over_relaxation_time_1e18_per_ohm_m_s": {"300 K": 0.00033, "600 K": 0.079, "900 K": 0.6}, "undoped_conductivity_over_relaxation_time_by_axis_1e18_per_ohm_m_s": {"a": {"300 K": 0.00041, "600 K": 0.09, "900 K": 0.65}, "b": {"300 K": 0.00025, "600 K": 0.068, "900 K": 0.56}, "c": {"300 K": 0.00032, "600 K": 0.081, "900 K": 0.6}}, "undoped_carriers_of_each_sign_per_cm3": {"300 K": 3600000000000000.0, "600 K": 9.2e+17, "900 K": 7.5e+18}, "fermi_level_above_the_conduction_band_bottom_eV": {"300 K": [-0.11, -0.05, 0.02, 0.17], "600 K": [-0.25, -0.16, -0.03, 0.17], "900 K": [-0.3, -0.25, -0.1, 0.15]}, "conductivity_mass_in_electron_masses": {"300 K": [0.84, 0.83, 0.81, 0.9], "600 K": [0.84, 0.84, 0.84, 0.97], "900 K": [0.89, 0.89, 0.9, 1.0]}, "seebeck_mass_in_electron_masses": {"300 K": [2.1, 2.1, 2.0, 1.4], "600 K": [1.8, 1.8, 1.8, 1.5], "900 K": [null, 1.7, 1.7, 1.5]}, "highest_power_factor_over_relaxation_time_1e10_W_per_m_K2_s": {"300 K": 15, "600 K": 30, "900 K": 45}, "doping_at_that_power_factor_per_cm3": {"300 K": 2e+20, "600 K": 3e+20, "900 K": 5e+20}, "seebeck_coefficient_at_that_power_factor_microvolt_per_K": {"300 K": -139, "600 K": -170, "900 K": -167}, "gap_of_these_bands_eV": 0.47}, "structure": {"cell": {"a": 17.921, "b": 3.793, "c": 10.296}, "sites": [["Na", "4c", 0.0762, 0.25, 0.2494], ["Li", "4c", 0.028, 0.25, 0.5915], ["Li", "4c", 0.1873, 0.25, 0.9365], ["Li", "4c", 0.4323, 0.25, 0.5145], ["Si", "4c", 0.0547, 0.25, 0.8334], ["Si", "4c", 0.1959, 0.25, 0.4758], ["Si", "4c", 0.2488, 0.25, 0.2576], ["Si", "4c", 0.2944, 0.25, 0.64], ["Si", "4c", 0.3822, 0.25, 0.0039], ["Si", "4c", 0.3829, 0.25, 0.2416]], "relaxed_in": "r²SCAN", "starting_structure": "a calculated one from the Materials Project"}, "ground_state": {"method": "r²SCAN", "program": "dft", "energy_above_hull_meV_per_atom": 0, "magnetic_order": "none"}, "notes_on_the_results": {"notes": ["The bands are r²SCAN's, corrected by a fit to HSE06's own levels at 36 k-points. Near the edges the fit misses a point that is left out of it by about 2 meV, on average.", "The bands have a gap of 0.47 eV, against a gap of 0.27 eV in r²SCAN with spin–orbit coupling. HSE06 was made self-consistent on a thin k-mesh, which can widen a narrow gap by about 0.05 eV.", "The sums count the calculated bands' states within 1.2 eV of the band edges, with BoltzTraP2's limit on the Fermi function's argument (fd._FD_XMAX) set to 60. For the second set, our script finds the mean squared velocity at each energy in bins of 0.005 meV, on up to eight randomly shifted k-meshes.", "BoltzTraP2 interpolated the bands from 675 k-points that symmetry leaves distinct, and misses further points near the edges by about 2 meV. The crystal's lattice planes lie up to 17.9 Å apart, so each k-point near a band edge was put on a line of 16 across the zone, at right angles to those planes. As a check, the sums were repeated with lines of half as many, and with a Fourier series that is smoother from one line to the next, each time with other random shifts. That changes the given tables of Seebeck coefficients and conductivities by 5% or less, with a coefficient's size taken as at least 86 μV/K and at most 500. Any that it changes by over 5%, or doesn't give, is null, as is an axis's coefficient wherever its conductivity is. So is any mass or power factor that rests on one, or itself changes by over 10%, or whose best doping isn't settled. A Seebeck mass is also null where the coefficient is under 10 μV/K in size.", "The undoped crystal's own electrons and holes change the coefficient by 10 μV/K or more up to 10¹⁹ per cm³ at 600 K and up to 10¹⁹ at 900 K, and the second set's often at heavier doping and lower temperature too. Those values, of which some even have their sign reversed, hang on the gap, and on giving electrons and holes the same relaxation time.", "The remaining notes are on the crystal's structure and ground state.", "In r²SCAN, a gap as narrow as this crystal's is often half the real one, or less."]}, "run_times": {"this_property": ["r²SCAN+SOC single point with band energies, 8 runs (40 atoms, 36 k-points): from 35 s (bands at 6 k-points) to 3.3 min (bands at 68 k-points) on 16 vCPUs (Intel Xeon), summing to 14 min.", "Gaussian-process model of a hybrid's correction to the bands, 3 runs: 1 to 2 s each on 4 vCPUs (AMD EPYC), summing to 5 s.", "HSE06+SOC single point with band energies, 4 runs (40 atoms, 10 k-points, light settings): from 3.3 min (bands at 6 k-points) to 4.1 min (bands at 9 k-points) on 32 vCPUs (Intel Xeon), summing to 15 min.", "r²SCAN+SOC single point with band energies, 6 runs (40 atoms, 36 k-points): from 2.6 min to 25 min (both of those: bands at 75 k-points) on 16 vCPUs (Intel Xeon), summing to 46 min.", "BoltzTraP2, band interpolation and Boltzmann transport, 3 runs (40 atoms, 19 bands): from 24 s (351 irreducible k-points) to 42 s (675 irreducible k-points) on 4 vCPUs (AMD EPYC), summing to 1.8 min.", "Together these used 24 vCPU-hours."]}}